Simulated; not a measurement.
{"series": "Films of Sc2RuIn (space group P4/mmm) with diffuse faces", "what_changes": "the face and the current's direction", "about": "These values are gathered from the members' own records, and the series may have further members that aren't given here. A pair of members is compared in the methods that have both. The methods disagree on it if two put it in opposite orders, each by more than any stated margin, and it's otherwise too close to tell if one is within that margin. Signs are counted likewise. A percentage is null where the mean size is within the margin. Agreement between methods doesn't show that they're right.", "quantities": [{"quantity": "the resistivity at 10 nm and 295 K, in µΩ cm", "methods_and_checks": ["Plane-wave PAW DFT, on perfect crystals, each at its functional's own 0 K lattice. Each film or square line is a flawless single crystal at 295 K, with the bulk's bands, and with walls that are assumed to scatter every electron diffusely. Grain boundaries, liners, surface states and confinement are left out, so the narrowest widths only show that model's limit. It's solved in the relaxation-time approximation, in which each state takes the transport time of the nearest patch of the Fermi surface in the bulk's full Boltzmann solution for scattering by phonons. A mean is over 192 evenly spread orientations, as for long grains in series. This model passed its lab check on elemental metals' films. With diffuse faces the main method differed from 16 measured rises in resistivity of thin single-crystal films, of 6 elemental metals and nearly all from one laboratory, by 39% on average (12 too low), where our limit for passing is 50%, and gave about half of the one magnet's. It differed from 12 less certain values by a factor of 1.5 on average. An earlier study of this model missed a stricter limit on more films. Lines are unchecked. No compound has a firm check. The indices count a conventional cell whose a, b and c are 3.30, 3.30 and 7.12 Å."], "members": [{"member": "(001), with the current along [100]", "r²SCAN": 23.2, "PBEsol": 21.7, "RPBE": 23.8, "r²SCAN with spin–orbit coupling": 24.3}, {"member": "(001), with the current at right angles to [100]", "r²SCAN": 23.2, "PBEsol": 21.7, "RPBE": 23.8, "r²SCAN with spin–orbit coupling": 24.3}, {"member": "(100), with the current along [010]", "r²SCAN": 22.9, "PBEsol": 22.0, "RPBE": 23.6, "r²SCAN with spin–orbit coupling": 24.5}, {"member": "(100), with the current at right angles to [010]", "r²SCAN": 11.5, "PBEsol": 12.4, "RPBE": 12.3, "r²SCAN with spin–orbit coupling": 11.6}, {"member": "(110), with the current along [1-10]", "r²SCAN": 36.3, "PBEsol": 34.1, "RPBE": 37.9, "r²SCAN with spin–orbit coupling": 36.1}, {"member": "(110), with the current at right angles to [1-10]", "r²SCAN": 11.9, "PBEsol": 12.6, "RPBE": 12.6, "r²SCAN with spin–orbit coupling": 12.0}, {"member": "(101), with the current along [010]", "r²SCAN": 23.6, "PBEsol": 22.5, "RPBE": 24.3, "r²SCAN with spin–orbit coupling": 25.2}, {"member": "(101), with the current at right angles to [010]", "r²SCAN": 19.5, "PBEsol": 19.3, "RPBE": 20.2, "r²SCAN with spin–orbit coupling": 19.7}, {"member": "(111), with the current along [1-10]", "r²SCAN": 36.1, "PBEsol": 33.9, "RPBE": 37.7, "r²SCAN with spin–orbit coupling": 36.0}, {"member": "(111), with the current at right angles to [1-10]", "r²SCAN": 15.7, "PBEsol": 16.0, "RPBE": 16.3, "r²SCAN with spin–orbit coupling": 15.9}], "agreement": {"margin": 0.3, "all methods": {"on_each_member's_sign": {"agree": 10, "disagree": 0}, "on_each_pair's_order": {"agree": 40, "disagree": 0, "too_close_to_tell": 5}}, "PBEsol against r²SCAN": {"on_each_member's_sign": {"agree": 10, "disagree": 0}, "on_each_pair's_order": {"agree": 40, "disagree": 0, "too_close_to_tell": 5}, "mean_difference": -0.77, "mean_absolute_difference_as_percent_of_the_mean_size": 5.1, "mean_absolute_difference_in_changes_between_members_as_percent_of_their_mean_size": 13.8}, "RPBE against r²SCAN": {"on_each_member's_sign": {"agree": 10, "disagree": 0}, "on_each_pair's_order": {"agree": 40, "disagree": 0, "too_close_to_tell": 5}, "mean_difference": 0.86, "mean_absolute_difference_as_percent_of_the_mean_size": 3.8, "mean_absolute_difference_in_changes_between_members_as_percent_of_their_mean_size": 3.8}, "r²SCAN with spin–orbit coupling against r²SCAN": {"on_each_member's_sign": {"agree": 10, "disagree": 0}, "on_each_pair's_order": {"agree": 41, "disagree": 0, "too_close_to_tell": 4}, "mean_difference": 0.57, "mean_absolute_difference_as_percent_of_the_mean_size": 2.8, "mean_absolute_difference_in_changes_between_members_as_percent_of_their_mean_size": 8.1}}}]}